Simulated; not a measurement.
{"formula": "AsSeI", "space_group": "P2_1/c", "property": "relaxed structure and ground state", "method": {"name": "optB86b-vdW", "program": "VASP 6.6.1", "in_general": "The crystal is relaxed with density functional theory in VASP, a plane-wave PAW code, using optB86b-vdW, a nonlocal van der Waals functional, with spin. DFT starts from a learned potential's guess (PET-MAD or PET-OMat) where that lies near the starting structure, and from the starting structure too where the guess goes far. A few collinear magnetic orders are tried wherever a moment survives, and the relaxation keeps the starting symmetry unless such an order lowers it. All this is at 0 K, for perfectly ordered crystals, without zero-point energy, spin–orbit coupling or a Hubbard U. VASP gives the energies, forces and stresses, and our own optimiser moves the atoms and the cell, with the stress corrected for the finite cutoff.", "caveats": ["Spin–orbit coupling, which is left out, may narrow this gap. In our tests on 207 iodides, pooled over methods from PBE and r²SCAN to hybrids and G₀W₀, it took 0.2 eV off the gap in the median, and up to 0.5."]}, "values": {"volume_Å3_per_atom": 28.87, "density_g_per_cm3": 5.38, "formation_energy_eV_per_atom": -0.173, "band_gap_eV": 0.98, "least_direct_gap_eV": 1.01, "magnetic_order": "none"}, "structure": {"cell": {"a": 8.777, "b": 3.917, "c": 13.163, "beta": 130.05}, "sites": [["As", "4e", 0.2273, 0.0134, 0.3625], ["Se", "4e", 0.095, 0.507, 0.1875], ["I", "4e", 0.3586, -0.0039, 0.0784]], "relaxed_in": "optB86b-vdW", "starting_structure": "a measured one from the Crystallography Open Database", "before_relaxation": {"space_group": "P2_1/c", "cell": {"a": 8.839, "b": 4.189, "c": 12.729, "beta": 129.99}, "sites": [["As", "4e", 0.2187, 0.1378, 0.3608], ["Se", "4e", 0.0844, 0.5389, 0.1814], ["I", "4e", 0.3577, 0.0106, 0.0819]]}}, "measured": ["Measured at an unlisted temperature: a = 8.839 Å, b = 4.189 Å, c = 12.729 Å and β = 129.99° (Doklady Akademii Nauk SSSR 251, 1396, 1980; COD 1530126). The relaxed volume is 4.1% smaller. In the measured cell, the relaxed fractional coordinates put the farthest atom 0.53 Å from its measured place. One As atom's nearest I in the measured crystal lies at 2.67 Å, and in the relaxed one those two lie 2.98 Å apart. One As atom's 2 nearest Se in the measured crystal lie at a mean of 2.42 Å, and in the relaxed one the same atoms lie at a mean of 2.55 Å. Either the calculation or the measurement may be at fault, since published coordinates are often much less sure than the cell."], "notes_on_the_results": {"notes": ["Relaxed AsSeI: space group P2_1/c, 12 atoms in the primitive cell, 28.87 Å³ per atom, 5.38 g/cm³", "Neighbours: As has 3 Se (1 at 2.46, 1 at 2.64 and 1 at 2.67 Å) and 2 I at 2.98 and 3.03 Å [AsSe₃I₂ square pyramid]. Se has 3 As (1 at 2.46, 1 at 2.64 and 1 at 2.67 Å). I has 2 As at 2.98 and 3.03 Å (81° apart).", "The strongest bonds, judged by their lengths, form chains, and the shortest contact between those is Se–I at 3.67 Å.", "DFT ends in this structure from a learned potential's guess, which lay near the starting structure.", "Formation energy: −0.173 eV per atom, from grey As (space group R-3m), trigonal Se (space group P3_121) and solid I₂ (space group Cmce).", "Magnetism: no moments survive from a start with parallel spins.", "Band gap (optB86b-vdW): 0.98 eV, indirect, from a point near k = (0.41, 0, 0.01) to the zone-boundary point k = (0.5, 0, 0). At their nearest, the two edges' k-points lie 0.08 Å⁻¹ apart. The least direct gap is 1.01 eV, at the zone-boundary point k = (0.5, 0, 0). Spin–orbit coupling, which is left out, may narrow this gap. In our tests on 207 iodides, pooled over methods from PBE and r²SCAN to hybrids and G₀W₀, it took 0.2 eV off the gap in the median, and up to 0.5. Here k is in the reciprocal axes of the conventional cell."]}, "run_times": {"this_calculation": ["VASP, optB86b-vdW single point (12 atoms, 12 k-points, spin-polarised, light settings): 51 s on 16 vCPUs (Intel Xeon).", "The learned potential PET-OMat, finite-difference Hessian to precondition DFT's relaxation, 3 runs (12 atoms): 11 to 15 s each on 4 vCPUs (AMD EPYC), summing to 38 s.", "VASP, optB86b-vdW relaxation, 3 runs (12 atoms): from 2.2 min (12 k-points, 4 steps) to 8.0 min (72 k-points, 7 steps) on 16 vCPUs (AMD EPYC), summing to 18 min.", "VASP, optB86b-vdW single point with band energies (12 atoms, 30 k-points, bands at 149 k-points): 3.4 min on 16 vCPUs (AMD EPYC).", "Together these used 6.0 vCPU-hours."]}}